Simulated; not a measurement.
{"series": "GaS on one layer, antiparallel, on a common lattice", "what_changes": "the lower layer", "about": "These values are gathered from the members' own records, and the series may have further members that aren't given here. A pair of members is compared in the methods that have both. The methods disagree on it if two put it in opposite orders, each by more than any stated margin, and it's otherwise too close to tell if one is within that margin. Signs are counted likewise. A percentage is null where the mean size is within the margin. Agreement between methods doesn't show that they're right.", "quantities": [{"quantity": "the barrier to sliding out of the lower hollow, in meV per cell"}, {"quantity": "the binding energy, in meV/Å²"}, {"quantity": "the spacing in the lower hollow, in Å", "methods_and_checks": ["Plane-wave PAW DFT in VASP, for free-standing layers with static nuclei, each in its method's own structure. Any values in HSE06 or the RPA are instead single points on the r²SCAN+rVV10 structures. Each layer's type of structure is assumed, and it may never have been made in that form. r²SCAN+rVV10's steps are 10% off measured ones in bilayers and 20% in thicker stacks, for BN and dichalcogenides. It puts MoS₂'s above those of WS₂, MoSe₂ and WSe₂, where the one study of all four puts it lowest. Barriers, binding energies and gaps weren't checked against measurements, and the one wall's width that was is 51% too large. "], "members": [{"member": "GaS", "r²SCAN+rVV10": 3.202, "LDA": 3.058}, {"member": "H-MoTe₂", "r²SCAN+rVV10": 3.416, "LDA": 3.203}], "agreement": {"margin": 0.005, "all methods": {"on_each_member's_sign": {"agree": 2, "disagree": 0}, "on_each_pair's_order": {"agree": 1, "disagree": 0}}, "LDA against r²SCAN+rVV10": {"on_each_member's_sign": {"agree": 2, "disagree": 0}, "on_each_pair's_order": {"agree": 1, "disagree": 0}, "mean_difference": -0.179, "mean_absolute_difference_as_percent_of_the_mean_size": 5.4, "mean_absolute_difference_in_changes_between_members_as_percent_of_their_mean_size": 32.2}}}, {"quantity": "the gap in the hollow that is lower in r²SCAN+rVV10, in eV", "methods_and_checks": ["Plane-wave PAW DFT in VASP, for free-standing layers with static nuclei, each in its method's own structure. Any values in HSE06 or the RPA are instead single points on the r²SCAN+rVV10 structures. Each layer's type of structure is assumed, and it may never have been made in that form. r²SCAN+rVV10's steps are 10% off measured ones in bilayers and 20% in thicker stacks, for BN and dichalcogenides. It puts MoS₂'s above those of WS₂, MoSe₂ and WSe₂, where the one study of all four puts it lowest. Barriers, binding energies and gaps weren't checked against measurements, and the one wall's width that was is 51% too large. "], "members": [{"member": "GaS", "r²SCAN+rVV10": 2.367, "LDA": 1.968, "HSE06": 2.837}, {"member": "H-MoTe₂", "r²SCAN+rVV10": 1.144, "LDA": 1.183, "HSE06": 1.466}], "agreement": {"margin": 0.02, "all methods": {"on_each_member's_sign": {"agree": 2, "disagree": 0}, "on_each_pair's_order": {"agree": 1, "disagree": 0}}, "LDA against r²SCAN+rVV10": {"on_each_member's_sign": {"agree": 2, "disagree": 0}, "on_each_pair's_order": {"agree": 1, "disagree": 0}, "mean_difference": -0.18, "mean_absolute_difference_as_percent_of_the_mean_size": 12.5, "mean_absolute_difference_in_changes_between_members_as_percent_of_their_mean_size": 35.8}, "HSE06 against r²SCAN+rVV10": {"on_each_member's_sign": {"agree": 2, "disagree": 0}, "on_each_pair's_order": {"agree": 1, "disagree": 0}, "mean_difference": 0.396, "mean_absolute_difference_as_percent_of_the_mean_size": 22.6, "mean_absolute_difference_in_changes_between_members_as_percent_of_their_mean_size": 12.1}}}]}